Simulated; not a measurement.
{"formula": "LuNi2B2C", "space_group": "I4/mmm", "property": "sound speeds, the Debye temperature, and rough estimates of the thermal conductivity", "method": {"name": "Christoffel's equation for sound, starting from the crystal as relaxed in PBE", "program": "dft", "run_in": "PBE", "by_quantity": ["Debye temperature, longitudinal speed of sound, transverse speed of sound: PBE, from the elastic constants"], "in_general": "The elastic constants, from strained cells in the ground state's own method, give the speeds and the Debye temperature. Cahill's model gives the conductivity of a glass, and Slack's formula a rough one for the crystal, with no scattering calculated and the anharmonicity guessed from Poisson's ratio. In our test on 51 measured crystals, with r²SCAN's elastic constants, Slack's was typically off by a factor of 2.6, either way. The ground state's own program gives the stresses. Our own scripts fit the elastic constants to them, and apply the published formulas."}, "structure": {"cell": {"a": 3.47, "c": 10.558}, "sites": [["Lu", "2a", 0, 0, 0], ["Ni", "4d", 0, 0.5, 0.25], ["B", "4e", 0, 0, 0.3587], ["C", "2b", 0, 0, 0.5]], "relaxed_in": "PBE", "starting_structure": "a calculated one from the Materials Project"}, "values": {"longitudinal_sound_speed_of_a_polycrystal_in_km/s": 5.84, "shear_sound_speed_of_a_polycrystal_in_km/s": 2.97, "Debye_mean_of_the_sound_speeds_in_km/s": 3.29, "highest_sound_speed_in_any_direction_in_km/s": 6.48, "lowest_sound_speed_in_any_direction_in_km/s": 2.57, "acoustic_impedance_of_a_polycrystal_in_MRayl": 49.8, "Debye_temperature_from_the_elastic_constants_in_K": 446, "least_lattice_thermal_conductivity_at_300_K_by_Cahill's_model_in_W/(m_K)": 1.15, "lattice_thermal_conductivity_at_300_K_by_Slack's_formula_in_W/(m_K)": null}, "notes_on_the_results": {"notes": ["Sound, from the elastic constants by the DFT code's PBE: in a polycrystal 5.84 km/s lengthwise and 2.97 in shear, from a bulk modulus of 191 GPa, a shear modulus of 75.3 GPa and a density of 8.52 g/cm³. Its acoustic impedance is 49.8 MRayl.", "The three waves' speeds in km/s are 5.72, 4.05 and 2.57 along a; 6.03, 2.57 and 2.57 along c. Over all directions they range from 2.57 to 6.48.", "Debye temperature: 446 K, from a mean speed of 3.29 km/s, which is over the single crystal's directions and weights the slowest waves most.", "Cahill's model gives 1.15 W/(m K) at 300 K for the conductivity that its lattice would have as a glass, which is roughly the least that it could have.", "In PBE it is a metal, whose electrons carry and scatter heat, so Slack's estimate is left out."]}, "run_times": {"this_calculation": ["PBE relaxation in a fixed cell for the elastic constants, 4 runs (6 atoms, 20×20×20 k-mesh): from 43 s (4 steps) to 3.3 min (5 steps) on 16 vCPUs, summing to 6.1 min."]}}